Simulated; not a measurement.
{"series": "Fluorite oxides with 4 Sc on cation sites and 2 anion vacancies, in a cell of 32 formula units, as a (001) film at +2% strain", "what_changes": "the host", "about": "These values are gathered from the members' own records, and the series may have further members that aren't given here. A pair of members is compared in the methods that have both. The methods disagree on it if two put it in opposite orders, each by more than any stated margin, and it's otherwise too close to tell if one is within that margin. Signs are counted likewise. A percentage is null where the mean size is within the margin. Agreement between methods doesn't show that they're right.", "quantities": [{"quantity": "the monoclinic (P2₁/c) phase's energy over that of the polar phase in the film's named orientation, in meV per formula unit", "methods_and_checks": ["DFT, from structures that the learned potential PET-MAD proposed. Each semilocal functional has its own relaxations, and any other method is a single point on those of r²SCAN+rVV10. A film is a bulk cell, strained from its own composition's stress-free polar phase. This phase takes its lowest orientation on that plane in r²SCAN+rVV10, while the polar one that it's set against isn't turned. The other methods mostly keep that orientation, which needn't be their lowest. The nearest checks against measurements follow, for r²SCAN+rVV10. The tetragonal phase's energy over the monoclinic's at 0 K, against the heats of that change in hot HfO2 and ZrO2: 28% too high on 2 values (mark 30%); the change is 98% off. This missed our marks. Whether the dopants with which one lab found a high remanent polarisation (Y, La, Sr, Ba, Nd, Sm and Er) favour polar over monoclinic HfO2, at 6.25%, more than those with a low one (Al, Ga, In, Mg, Co and Ni): 42 of 42 pairs go the right way. This met our marks. The order within either group wasn't tested. Which way HfO2's phases move with more Y, Sr, Ba, Mg or Ce, against experiment: 5 of 6 go the right way. This met our marks. The wrong one is Mg's."], "members": [{"member": "Hf0.5Zr0.5O2", "r²SCAN": -81.1, "PBEsol": -79.9, "LDA": -66.3, "HSE06": -89.4}, {"member": "HfO2", "r²SCAN": -91.8, "PBEsol": -88.9, "LDA": -79.5, "HSE06": -92.6}, {"member": "ZrO2", "note": "Its own record lists a doubt. The cell that is listed as the polar phase is strongly distorted, and lies 25% of the way to the tetragonal phase.", "LDA": -60.1, "HSE06": -91.2}]}, {"quantity": "the tetragonal (P4₂/nmc) phase's energy over that of the polar phase in the film's named orientation, in meV per formula unit", "methods_and_checks": ["DFT, from structures that the learned potential PET-MAD proposed. Each semilocal functional has its own relaxations, and any other method is a single point on those of r²SCAN+rVV10. A film is a bulk cell, strained from its own composition's stress-free polar phase. This phase takes its lowest orientation on that plane in r²SCAN+rVV10, while the polar one that it's set against isn't turned. The other methods mostly keep that orientation, which needn't be their lowest. The nearest checks against measurements follow, for r²SCAN+rVV10. The tetragonal phase's energy over the monoclinic's at 0 K, against the heats of that change in hot HfO2 and ZrO2: 28% too high on 2 values (mark 30%); the change is 98% off. This missed our marks. Whether the dopants with which one lab found a high remanent polarisation (Y, La, Sr, Ba, Nd, Sm and Er) favour polar over monoclinic HfO2, at 6.25%, more than those with a low one (Al, Ga, In, Mg, Co and Ni): 42 of 42 pairs go the right way. This met our marks. The order within either group wasn't tested. Which way HfO2's phases move with more Y, Sr, Ba, Mg or Ce, against experiment: 5 of 6 go the right way. This met our marks. The wrong one is Mg's."], "members": [{"member": "Hf0.5Zr0.5O2", "note": "No value, as the tetragonal phase distorted past our own limits for counting it as that phase."}, {"member": "HfO2", "note": "Its own record lists a doubt. The cell that is listed as tetragonal is so only on average. It has distorted with the cell's own period, and only 19% of the Hf and Zr that could have eight bonds keep them. An undistorted tetragonal phase would lie higher. In r²SCAN, the tetragonal phase distorted past our own limits for counting it as that phase. In PBEsol, the tetragonal phase distorted past our own limits for counting it as that phase.", "LDA": 16.9, "HSE06": 9.8}, {"member": "ZrO2", "note": "Its own record lists a doubt. The cell that is listed as the polar phase is strongly distorted, and lies 25% of the way to the tetragonal phase. The cell that is listed as tetragonal is so only on average. It has distorted with the cell's own period, and only 0% of the Hf and Zr that could have eight bonds keep them. An undistorted tetragonal phase would lie higher. In PBEsol, the tetragonal phase distorted past our own limits for counting it as that phase.", "r²SCAN": -37.9, "HSE06": -48.8}]}, {"quantity": "the best-oriented polar phase's energy over that of the polar phase in the film's named orientation, in meV per formula unit", "methods_and_checks": ["DFT, from structures that the learned potential PET-MAD proposed. Each semilocal functional has its own relaxations, and any other method is a single point on those of r²SCAN+rVV10. A film is a bulk cell, strained from its own composition's stress-free polar phase. This phase takes its lowest orientation on that plane in r²SCAN+rVV10, while the polar one that it's set against isn't turned. The other methods mostly keep that orientation, which needn't be their lowest. The nearest checks against measurements follow, for r²SCAN+rVV10. The tetragonal phase's energy over the monoclinic's at 0 K, against the heats of that change in hot HfO2 and ZrO2: 28% too high on 2 values (mark 30%); the change is 98% off. This missed our marks. Whether the dopants with which one lab found a high remanent polarisation (Y, La, Sr, Ba, Nd, Sm and Er) favour polar over monoclinic HfO2, at 6.25%, more than those with a low one (Al, Ga, In, Mg, Co and Ni): 42 of 42 pairs go the right way. This met our marks. The order within either group wasn't tested. Which way HfO2's phases move with more Y, Sr, Ba, Mg or Ce, against experiment: 5 of 6 go the right way. This met our marks. The wrong one is Mg's."], "members": [{"member": "Hf0.5Zr0.5O2", "r²SCAN+rVV10": -14.7, "PBEsol": -13.4, "HSE06": -12.9}, {"member": "HfO2", "PBEsol": -11.1, "LDA": -10.9, "HSE06": -9.4}, {"member": "ZrO2", "note": "Its own record lists a doubt. The cell that is listed as the polar phase is strongly distorted, and lies 25% of the way to the tetragonal phase.", "r²SCAN": -13.6, "PBEsol": -12.9, "LDA": -12.9, "HSE06": -14.0}]}, {"quantity": "the polar phase's gap, in eV", "methods_and_checks": ["DFT, from structures that the learned potential PET-MAD proposed. Each semilocal functional has its own relaxations, and any other method is a single point on those of r²SCAN+rVV10. A film is a bulk cell, strained from its own composition's stress-free polar phase. The gap counts a defect's level. The nearest checks against measurements follow. The HSE06 gap, against a film of Hf0.5Zr0.5O2: 6% too high on 1 value (mark 10%). This met our marks."], "members": [{"member": "Hf0.5Zr0.5O2", "r²SCAN+rVV10": 4.02, "r²SCAN": 4.09, "PBEsol": 3.61, "LDA": 3.58, "HSE06": 5.17}, {"member": "HfO2", "r²SCAN+rVV10": 4.35, "r²SCAN": 4.43, "PBEsol": 3.87, "LDA": 3.83, "HSE06": 5.46}, {"member": "ZrO2", "note": "Its own record lists a doubt. The cell that is listed as the polar phase is strongly distorted, and lies 25% of the way to the tetragonal phase.", "r²SCAN+rVV10": 4.01, "r²SCAN": 4.06, "PBEsol": 3.57, "LDA": 3.54, "HSE06": 5.14}], "agreement": {"margin": 0.03, "all methods": {"on_each_member's_sign": {"agree": 3, "disagree": 0}, "on_each_pair's_order": {"agree": 2, "disagree": 0, "too_close_to_tell": 1}}, "r²SCAN against r²SCAN+rVV10": {"on_each_member's_sign": {"agree": 3, "disagree": 0}, "on_each_pair's_order": {"agree": 2, "disagree": 0, "too_close_to_tell": 1}, "mean_difference": 0.0667, "mean_absolute_difference_as_percent_of_the_mean_size": 1.6, "mean_absolute_difference_in_changes_between_members_as_percent_of_their_mean_size": 8.8}, "PBEsol against r²SCAN+rVV10": {"on_each_member's_sign": {"agree": 3, "disagree": 0}, "on_each_pair's_order": {"agree": 2, "disagree": 0, "too_close_to_tell": 1}, "mean_difference": -0.443, "mean_absolute_difference_as_percent_of_the_mean_size": 10.7, "mean_absolute_difference_in_changes_between_members_as_percent_of_their_mean_size": 20.6}, "LDA against r²SCAN+rVV10": {"on_each_member's_sign": {"agree": 3, "disagree": 0}, "on_each_pair's_order": {"agree": 2, "disagree": 0, "too_close_to_tell": 1}, "mean_difference": -0.477, "mean_absolute_difference_as_percent_of_the_mean_size": 11.6, "mean_absolute_difference_in_changes_between_members_as_percent_of_their_mean_size": 23.5}, "HSE06 against r²SCAN+rVV10": {"on_each_member's_sign": {"agree": 3, "disagree": 0}, "on_each_pair's_order": {"agree": 2, "disagree": 0, "too_close_to_tell": 1}, "mean_difference": 1.13, "mean_absolute_difference_as_percent_of_the_mean_size": 27.4, "mean_absolute_difference_in_changes_between_members_as_percent_of_their_mean_size": 11.8}}}, {"quantity": "the barrier to uniform reversal by the tetragonal structure, in meV per formula unit", "methods_and_checks": ["DFT, from structures that the learned potential PET-MAD proposed. Each semilocal functional has its own relaxations, and any other method is a single point on those of r²SCAN+rVV10. A film is a bulk cell, strained from its own composition's stress-free polar phase. A barrier is its top over the starting state, so it leaves out the larger climb from any lower structure on the way. Barriers have no measured values. The nearest checks against measurements follow, for r²SCAN+rVV10. The steepest slope of a uniform reversal's energy against its polarisation, on the route where it's least, against the coercive fields along c of (111) HfO2 films with Ce, Y or Zr: 7.7 times as large on 5 values (mark 50%). This missed our marks. Films switch by nuclei and moving walls."], "members": [{"member": "Hf0.5Zr0.5O2", "r²SCAN+rVV10": 24.7, "r²SCAN": 22.5, "PBEsol": 23.1, "LDA": 23.7, "HSE06": 22.7}, {"member": "HfO2", "note": "Its own record lists a doubt. In r²SCAN the band by the tetragonal structure settled on another way than in r²SCAN+rVV10, so its top (68.9 meV per formula unit) isn't counted as this route's barrier. In PBEsol the band by the tetragonal structure settled on another way than in r²SCAN+rVV10, so its top (69.9 meV per formula unit) isn't counted as this route's barrier.", "r²SCAN+rVV10": 73.6, "LDA": 76.6, "HSE06": 70.0}, {"member": "ZrO2", "note": "Its own record lists a doubt. The cell that is listed as the polar phase is strongly distorted, and lies 25% of the way to the tetragonal phase. The free path reaches the same state as the route by the tetragonal structure over a lower top whose rows are also in step, so that band's barrier may be only an upper bound. The rest of the free path needn't be uniform, though. In r²SCAN the band by the tetragonal structure settled on another way than in r²SCAN+rVV10, so its top (18.1 meV per formula unit) isn't counted as this route's barrier. In PBEsol the band by the tetragonal structure settled on another way than in r²SCAN+rVV10, so its top (19.7 meV per formula unit) isn't counted as this route's barrier.", "LDA": 13.0}]}, {"quantity": "the barrier to uniform reversal across the cation planes, in meV per formula unit", "methods_and_checks": ["DFT, from structures that the learned potential PET-MAD proposed. Each semilocal functional has its own relaxations, and any other method is a single point on those of r²SCAN+rVV10. A film is a bulk cell, strained from its own composition's stress-free polar phase. A barrier is its top over the starting state, so it leaves out the larger climb from any lower structure on the way. Barriers have no measured values. The nearest checks against measurements follow, for r²SCAN+rVV10. The steepest slope of a uniform reversal's energy against its polarisation, on the route where it's least, against the coercive fields along c of (111) HfO2 films with Ce, Y or Zr: 7.7 times as large on 5 values (mark 50%). This missed our marks. Films switch by nuclei and moving walls."], "members": [{"member": "Hf0.5Zr0.5O2", "note": "Its own record lists a doubt. In r²SCAN the band across the cation planes settled on another way than in r²SCAN+rVV10, so its top (169.6 meV per formula unit) isn't counted as this route's barrier. In PBEsol the band across the cation planes settled on another way than in r²SCAN+rVV10, so its top (153.2 meV per formula unit) isn't counted as this route's barrier.", "r²SCAN+rVV10": 179.6, "LDA": 172.4, "HSE06": 208.6}, {"member": "HfO2", "note": "Its own record lists a doubt. On the route across the cation planes, in r²SCAN+rVV10, r²SCAN, PBEsol and LDA, an atom ends on another site than its own, as when it fills a vacancy. That hop is part of the route's energies and of the charge that it moves.", "r²SCAN+rVV10": 164.0, "r²SCAN": 176.6, "PBEsol": 160.6, "LDA": 156.1, "HSE06": 192.3}, {"member": "ZrO2", "note": "Its own record lists a doubt. The cell that is listed as the polar phase is strongly distorted, and lies 25% of the way to the tetragonal phase.", "r²SCAN": 181.8, "PBEsol": 167.2, "LDA": 161.9, "HSE06": 198.4}]}, {"quantity": "the barrier on the lowest free path found, in meV per formula unit", "methods_and_checks": ["DFT, from structures that the learned potential PET-MAD proposed. Each semilocal functional has its own relaxations, and any other method is a single point on those of r²SCAN+rVV10. A film is a bulk cell, strained from its own composition's stress-free polar phase. A barrier is its top over the starting state, so it leaves out the larger climb from any lower structure on the way. On a free path the rows of atoms needn't reverse in step, so its barrier depends on the cell's size. The main method is r²SCAN+rVV10. The other methods have only the saddle that is highest in the main one. Barriers have no measured values. The nearest checks against measurements follow, for r²SCAN+rVV10. The steepest slope of a uniform reversal's energy against its polarisation, on the route where it's least, against the coercive fields along c of (111) HfO2 films with Ce, Y or Zr: 7.7 times as large on 5 values (mark 50%). This missed our marks. Films switch by nuclei and moving walls."], "members": [{"member": "Hf0.5Zr0.5O2", "r²SCAN+rVV10": 20.6, "r²SCAN": 18.9, "PBEsol": 18.6, "LDA": 18.4, "HSE06": 18.4}, {"member": "HfO2", "note": "The free path began as the route across the cation planes. Its own record lists a doubt. On the route across the cation planes, in r²SCAN+rVV10, r²SCAN, PBEsol and LDA, an atom ends on another site than its own, as when it fills a vacancy. That hop is part of the route's energies and of the charge that it moves. In PET-MAD the free path passes through a structure 71 meV per formula unit below both polar states. The barrier that is given counts from the start, and the climb out of that structure is larger.", "r²SCAN+rVV10": 23.9, "r²SCAN": 24.3, "PBEsol": 23.1, "LDA": 24.3, "HSE06": 25.1}, {"member": "ZrO2", "note": "Its rows are in step at its top. Its own record lists a doubt. The cell that is listed as the polar phase is strongly distorted, and lies 25% of the way to the tetragonal phase. In r²SCAN no saddle was found near the free path's top, so it has no value there.", "PBEsol": 13.3, "LDA": 10.1, "HSE06": 14.0}]}, {"quantity": "the polarisation that reverses by the tetragonal structure, in μC/cm²", "methods_and_checks": ["DFT, from structures that the learned potential PET-MAD proposed. Each semilocal functional has its own relaxations, and any other method is a single point on those of r²SCAN+rVV10. A film is a bulk cell, strained from its own composition's stress-free polar phase. The nearest checks against measurements follow, for r²SCAN+rVV10. The polarisation by the tetragonal route, against spontaneous ones inferred from Y-doped HfO2 films: 12% off on 3 values (mark 20%). This met our marks. That polarisation, against √3 times the remanent one of (111) HfO2 films with Ce, Y or Zr: 2.1 times as large on 5 values (mark 20%); the changes are 46% off; 2 of 2 go the right way. This missed our marks. A remanent value counts only the part of a film that is polar and switches."], "members": [{"member": "Hf0.5Zr0.5O2", "r²SCAN+rVV10": 36.4, "r²SCAN": 33.5, "PBEsol": 37.0, "LDA": 40.3}, {"member": "HfO2", "r²SCAN+rVV10": 43.2, "r²SCAN": 40.9, "PBEsol": 43.7, "LDA": 46.9}, {"member": "ZrO2", "note": "Its own record lists a doubt. The cell that is listed as the polar phase is strongly distorted, and lies 25% of the way to the tetragonal phase.", "r²SCAN": 32.0, "PBEsol": 35.9, "LDA": 38.6}]}, {"quantity": "the polarisation that reverses across the cation planes, in μC/cm²", "methods_and_checks": ["DFT, from structures that the learned potential PET-MAD proposed. Each semilocal functional has its own relaxations, and any other method is a single point on those of r²SCAN+rVV10. A film is a bulk cell, strained from its own composition's stress-free polar phase. The nearest checks against measurements follow, for r²SCAN+rVV10. The polarisation by the tetragonal route, against spontaneous ones inferred from Y-doped HfO2 films: 12% off on 3 values (mark 20%). This met our marks. That polarisation, against √3 times the remanent one of (111) HfO2 films with Ce, Y or Zr: 2.1 times as large on 5 values (mark 20%); the changes are 46% off; 2 of 2 go the right way. This missed our marks. A remanent value counts only the part of a film that is polar and switches."], "members": [{"member": "Hf0.5Zr0.5O2", "r²SCAN+rVV10": 75.0, "r²SCAN": 77.1, "PBEsol": 75.3, "LDA": 72.6}, {"member": "HfO2", "note": "Its own record lists a doubt. On the route across the cation planes, in r²SCAN+rVV10, r²SCAN, PBEsol and LDA, an atom ends on another site than its own, as when it fills a vacancy. That hop is part of the route's energies and of the charge that it moves.", "r²SCAN+rVV10": 69.4, "r²SCAN": 70.9, "PBEsol": 68.8, "LDA": 67.8}, {"member": "ZrO2", "note": "Its own record lists a doubt. The cell that is listed as the polar phase is strongly distorted, and lies 25% of the way to the tetragonal phase.", "r²SCAN": 80.3, "PBEsol": 79.1, "LDA": 73.7}]}]}